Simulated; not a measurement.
{"formula": "SrCaPdSi3", "space_group": "Fmmm", "property": "optical response and colour of a metal", "method": {"name": "r²SCAN", "program": "dft", "known_error": "In our tests on 21 metals, its reflectance near 633 nm missed the measured one by 4 percentage points in the median, but by 19 to 28 in copper, TiN and AuAl₂, and in an earlier test by 38 in VN."}, "notes": ["The spectrum is that of independent particles, without local fields or spin–orbit coupling. The free electrons' damping isn't calculated, but taken as 0.1 eV. The transitions between bands are smeared by 0.1 eV, and their lifetimes, which would smooth peaks and dips, are left out.", "A reflectance is a flat surface's at normal incidence, and the colour is that of its mirror reflection in daylight. They and ε are means over polarisations. The film is free-standing and has that mean ε, and the sunlight is AM1.5G. The sphere is far smaller than the wavelength, and a value for a range is a mean over photon energy. The dip is the lowest clear local minimum from 390 to 750 nm, and its place is only rough.", "The lowest plasmon is taken as the first energy at which ε₁ rises through zero with an ε₂ under 2, or under 5 if that zero is sharp. The strongest peak of energy loss can lie far higher. Over 8 eV ε₁ often grazes zero, so the plasmon can be many eV wide, and another zero could have counted. Its energy hasn't been tested against measurement."], "values": {"unscreened_plasma_energy_of_free_electrons_eV": 3.28, "least_unscreened_plasma_energy_over_polarisations_eV": 1.95, "polarisation_of_plasmon_and_onset": "along c", "lowest_plasmon_eV": 13.66, "interband_onset_eV": null, "reflectance_percent": {"450 nm": 37, "550 nm": 36, "633 nm": 41, "650 nm": 41}, "permittivity_at_633_nm": {"ε1": 2.7, "ε2": 12}, "dip_in_reflectance": {"wavelength_nm": 540, "reflectance_percent": 36}, "interband_ε2": {"0.5 eV": 45, "0.75 eV": 26, "1 eV": 10, "1.25 eV": 8.1, "1.5 eV": 10, "2 eV": 11, "3 eV": 10, "5 eV": 6.1}, "colour_CIELAB": {"L*": 68, "a*": 3, "b*": 1, "C*": 3}, "sunlight_absorbed_by_an_opaque_piece_percent": 56, "daylight_through_a_10_nm_film_percent": 42, "width_of_hyperbolic_range_eV": 0.0, "absorption_of_a_small_sphere_in_water_um2_per_um3": {"400 to 700 nm": 14, "700 to 1350 nm": 8.3}, "mean_interband_ε2_from_800_to_2500_nm": 18}, "structure": {"cell": {"a": 8.276, "b": 8.977, "c": 14.245}, "sites": [["Sr", "8h", 0, 0.2465, 0], ["Ca", "8f", 0.25, 0.25, 0.25], ["Pd", "8i", 0, 0, 0.1681], ["Si", "8i", 0, 0, 0.3334], ["Si", "16n", 0.2479, 0, 0.4152]], "relaxed_in": "r²SCAN", "starting_structure": "a calculated one from the Open Quantum Materials Database"}, "ground_state": {"method": "r²SCAN", "program": "dft", "energy_above_hull_meV_per_atom": 14, "magnetic_order": "none"}, "notes_on_the_results": {"notes": ["The free electrons' plasma energy is 3.28 eV (3.6 along a, 2.0 along b and 4.0 along c). The plasmon is given for light polarised along c, where the crystal conducts best. That polarisation's ε₁ first rises through zero at 1.34 eV, but with an ε₂ of 10 that is too damped to count as a plasmon. The lowest zero that is sharp, or has little loss, is the plasmon at 13.66 eV.", "Up to 8 eV, the mean ε₂ of the transitions between bands has local peaks of 12 at 1.8 eV and 14 at 3.4 eV. For light polarised along c, the ε₂ of the transitions between bands is already over 1 at 0.3 eV, the lowest energy that is looked at, so no onset is given. A clear window, in which it stays under 1 just above the plasmon, is looked for only where the plasmon lies under 5 eV.", "At 633 nm, by axis, ε is 1.7 + 13i along a, 6.5 + 5.3i along b and −0.09 + 17i along c. Depending on the polarisation, it reflects 45% along a, 27% along b and 51% along c, a contrast of 25 points by the unrounded values.", "Between 0.5 and 5 eV, a small sphere of it in water absorbs with its most prominent peak at 1.28 eV, where its cross-section for each volume is 10 μm² per μm³ and ε is −2.8 + 9.8i for the polarisation that absorbs most. By 5 eV that cross-section has risen further, to 77. The sphere's plasmon needs ε₁ near −3.5 and a small ε₂.", "From 3.45 eV to 6.99 eV, ε₁ is negative for one polarisation and positive for another, and that is the widest of several such stretches. But to count as hyperbolic it has to be larger in size than ε₂ in both, and no such range is 0.05 eV wide. Within that stretch it comes nearest at 4.68 eV, where ε is −3.0 + 6.4i along a, 3.1 + 6.5i along b and −4.2 + 6.3i along c."]}, "run_times": {"this_property": ["r²SCAN single point with independent-particle optics (12 atoms, 243 k-points, 105 empty bands): 39 min on 4 vCPUs (AMD EPYC)."]}}